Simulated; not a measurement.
{"formula": "CuHg2AlSe4", "space_group": "I-4", "property": "surface energy and band edges", "of": {"face": "(1 0 2)", "terminations": ["half a plane of Se, with CuHg2AlSe2 at 0.16 Å beneath it as cut", "half a plane of Se, with Se at 1.72 Å beneath it as cut"]}, "method": {"name": "r²SCAN+rVV10 on a slab", "program": "dft"}, "notes": ["The cut leaves half of one plane on each side, and a face that ends in a whole plane can have very different values.", "The cut breaks 5.2 Hg–Se (2.66 to 2.68 Å), 2.6 Cu–Se (2.39 Å) and 1.6 Al–Se (2.40 Å) bonds per nm², for the two new faces together.", "The slab's two sides differ, so its energy and stress are their means, and any pair of numbers is in the order of the terminations.", "The slab is bare and stoichiometric. A learned potential (PET-OMat) chose its cut.", "The values leave out spin–orbit coupling.", "The remaining notes are on the crystal's structure and ground state.", "r²SCAN+rVV10 puts Cu's and Ag's filled d levels too high, so such a compound's gap is typically 0.6 to 1.1 eV too narrow, and can close."], "caution": "Some of these results are doubtful; see the notes after them.", "values": {"mean_surface_energy_J_per_m2": null, "ionisation_energy_eV": null, "electron_affinity_eV": null}, "structure": {"cell": {"a": 5.887, "c": 11.466}, "sites": [["Cu", "2a", 0, 0, 0], ["Hg", "2b", 0, 0, 0.5], ["Hg", "2c", 0, 0.5, 0.25], ["Al", "2d", 0, 0.5, 0.75], ["Se", "8g", 0.21, 0.2506, 0.8758]], "relaxed_in": "r²SCAN+rVV10", "starting_structure": "a calculated one from the Alexandria database", "slab": {"atoms": 128, "thickness_A": 16.4, "surface_cell": {"a": 11.77, "b": 16.43, "gamma": 90.0}}}, "ground_state": {"method": "r²SCAN+rVV10", "program": "dft", "energy_above_hull_meV_per_atom": 7, "magnetic_order": "none"}, "notes_on_the_results": {"notes": ["As cut, the slab seems to have an electric field inside, from a polar cut or from charge that passes between its sides, and it wasn't relaxed. Another termination of this face needn't have one. Such a field tilts a slab's levels, and makes its energy depend on its thickness. So its figures are unreliable, and none is given as a value."], "on_the_method": {"known_error": "None applies, since it gives no value."}}, "run_times": {"this_property": ["The learned potential PET-OMat, first guess at the structure, which DFT may not use (8 atoms): 10 s on 4 vCPUs (Intel Xeon).", "The learned potential PET-OMat, screening and relaxations of candidate slabs, 3 runs (at most 128 atoms): from 85 s (1 face) to 4.8 min (14 faces) on 16 vCPUs (AMD EPYC), summing to 7.9 min.", "r²SCAN+rVV10 single point, 27 runs: from 11 s (8 atoms, 170 k-points) to 13 min (128 atoms, 20 k-points, cell with vacuum) on 16 vCPUs (AMD EPYC), summing to 65 min.", "r²SCAN+rVV10 single point (8 atoms, 144 k-points): 20 s on 4 vCPUs (AMD EPYC).", "r²SCAN+rVV10 relaxation in a fixed cell, 9 runs (cell with vacuum): from 72 s (40 atoms, 8 k-points, 6 steps) to 6.3 min (64 atoms, 24 k-points, 7 steps) on 16 vCPUs (AMD EPYC), summing to 26 min.", "r²SCAN+rVV10 single point with band energies (64 atoms, 10 k-points, bands at 22 k-points, cell with vacuum): 3.7 min on 16 vCPUs (AMD EPYC).", "r²SCAN+rVV10 single point with band energies, 2 runs (8 atoms, bands at 1 k-point): 10 s (75 k-points) and 14 s (5×5×5 k-mesh) on 4 vCPUs (AMD EPYC).", "HSE06 single point with band energies, 2 runs (8 atoms, 75 k-points): 18 s (bands at 1 k-point) and 31 s (bands at 3 k-points) on 16 vCPUs (AMD EPYC).", "HSE06 single point, 2 runs: 31 s (8 atoms, 75 k-points) and 15 min (40 atoms, 3 k-points, cell with vacuum) on 16 vCPUs (AMD EPYC).", "HSE06 single point (48 atoms, 6 k-points, cell with vacuum): 37 min on 32 vCPUs (AMD EPYC).", "Together these used 52 vCPU-hours.", "These runs were for 6 cuts of its faces together."]}}